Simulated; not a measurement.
{"formula": "ScWN3", "space_group": "P2_1/m", "property": "point defect", "of": {"defect": "interstitial H"}, "method": {"name": "HSE06 supercell at one k-point, with the atoms held where r²SCAN left them after a search in PBEsol, and corrected for its size", "program": "VASP 6.6.1, with our DFT code for the band gap and the permittivities, and pydefect 0.10.1 for the correction", "known_error": "Hydrogen's levels were 0.09 eV from measured ones on average in eight semiconductors."}, "notes": ["Charges from +1 to −1 were calculated, in a supercell of 80 atoms whose images lie 10.6 Å apart. There, at one mean-value k-point, away from Γ, VASP relaxed eleven defect structures with PBEsol, and then, with r²SCAN, the best at each charge that the defect held. A relaxation stops, often at its first step in the second functional, once it is predicted to gain under 4 meV more in the first or 8 meV in the second, and that gain is counted. One that runs out of steps may have up to 50 meV left. The size correction (after Kumagai and Oba) uses a static permittivity of 14 to 24 by axis.", "VASP then ran HSE06 on three of the defect's structures and on the perfect cell, with the atoms held. Those are the states that were stable in r²SCAN or might become so, and the hybrid hasn't tested any other charge. The valence-band top is the perfect cell's highest level, moved by r²SCAN's step from its k-point to the true top, and the gap of 2.6 eV is HSE06's by our DFT code. These values leave out spin–orbit coupling, which hardly changes the ground state's gap.", "Only its likeliest places were calculated, so a lower one may have been missed. Only the nearest neighbours are listed, so longer bonds may be left out.", "The remaining notes are on the crystal's structure and ground state.", "The gap in r²SCAN is typically 20 to 30% too narrow, by our tests."], "caution": "Some of these results are doubtful; see the notes after them.", "structure": {"cell": {"a": 5.319, "b": 3.466, "c": 7.907, "beta": 107.91}, "sites": [["Sc", "2e", 0.0291, 0.25, 0.3276], ["W", "2e", 0.4823, 0.25, 0.8165], ["N", "2e", 0.2062, 0.25, 0.606], ["N", "2e", 0.6291, 0.25, 0.1129], ["N", "2e", 0.783, 0.25, 0.759]], "relaxed_in": "r²SCAN", "starting_structure": "a calculated one from the Open Quantum Materials Database"}, "values": {"host_band_gap_eV": 2.58, "stable_charges": [1, 0], "transition_levels": [{"charges": "+1/0", "above_valence_band_eV": 2.56, "below_conduction_band_eV": 0.03, "kind": "shallow donor"}]}, "ground_state": {"method": "r²SCAN", "program": "our DFT code", "energy_above_hull_meV_per_atom": 4, "magnetic_order": "none"}, "notes_on_the_results": {"notes": ["As the Fermi level rises through the gap, the defect's charge goes from +1 to 0. (+1/0) is shallow: no deeper state of its electron was found, and a hydrogen-like model with a calculated band mass of 0.72 free-electron masses binds it by roughly 0.026 eV. No negative state was found to be stable in the gap (though the crossing (+1/−1) lies only 0.04 eV inside the conduction band).", "Counting from the valence-band top, the study from r²SCAN's energies, in the same gap, has (+1/−1) at 2.49 eV.", "At a charge of +1, it has 1 N at 1.03 Å.", "A shallow level's depth isn't the hybrid's own, since the model takes its mass and permittivity from the study in r²SCAN. HSE06 often makes so wide a gap too narrow, by a few tenths of an eV or, in the widest, by over 2 eV, so levels may lie further from one edge or both than is given, and one just inside the true gap may be missed."]}, "run_times": {"this_property": ["Our DFT code, r²SCAN single point (10 atoms, 72 k-points): 7 s on 4 vCPUs (AMD EPYC).", "Our DFT code, HSE06 single point with band energies (10 atoms, 72 k-points, bands at 4 k-points): 72 s on 16 vCPUs (AMD EPYC).", "Our DFT code, r²SCAN single point with band energies (10 atoms, 150 k-points, bands at 4 k-points): 8 s on 4 vCPUs (AMD EPYC).", "Our DFT code, r²SCAN DFPT Γ-point phonons, permittivity and Born charges with their ground state (10 atoms, 120 k-points, further k-points of its own for the field's response): 31 s on 16 vCPUs (AMD EPYC).", "pydefect, finite-size charge corrections, 14 runs: 2 to 4 s each on 4 vCPUs, summing to 35 s.", "Its runs, timed or not, include those on the perfect crystal, and the semilocal search for the defect's structures."]}}